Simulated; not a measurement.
{"formula": "YMn2Si2C", "space_group": "P4/mmm", "property": "magnetic moments under pressure", "method": {"name": "r²SCAN, from cells of slightly less and more volume with the shape and atoms relaxed, at 0 K", "program": "dft", "known_error": "In our tests of r²SCAN on three strongly magnetic metals, the net moment's fall with pressure was within 12% of the measured one in two of them, but three times too small in YFe₂, and in 29 crystals whose d ln m/d ln V was 1 or more, another meta-GGA found no magnetic order in half, and typically differed by a factor of two in the rest."}, "notes": ["r²SCAN can give V, Cr or Mn moments that are too large, or that the real metal lacks, and may then make it far too soft. In one test, on ten metals in which a third or more of the atoms were of those elements and had at least 1 μB, three bulk moduli were 24 to 43% below the measured ones, and the rest within 18%.", "The remaining notes are on the crystal's structure and ground state.", "r²SCAN can give a metal moments that are too large, or that the real one lacks, and can choose the wrong order."], "caution": "The crystal's structure or ground state is in some doubt; see the notes after the results.", "values": {"log_moment_slope_with_log_volume": 1.87, "hydrostatic_bulk_modulus_GPa": 124}, "structure": {"cell": {"a": 3.959, "c": 5.267}, "sites": [["Y", "1a", 0, 0, 0], ["Mn", "2e", 0, 0.5, 0.5], ["Si", "2h", 0.5, 0.5, 0.2213], ["C", "1b", 0, 0, 0.5]], "relaxed_in": "r²SCAN", "starting_structure": "a calculated one from the Alexandria database"}, "ground_state": {"method": "r²SCAN", "program": "dft", "energy_above_hull_meV_per_atom": 68, "magnetic_order": "antiferromagnetic"}, "notes_on_the_results": {"notes": ["With 2% less and more volume (steps of 0.02 in ln V), and the shape and atoms relaxed, in the same magnetic order, the pressure changes by +2.56 and −2.39 GPa, which is a bulk modulus of 124 GPa. Each 1% of volume changes a by 0.33% and c by 0.35%.", "The integral of the spin density's size, which is 0.94 μB per atom, changes by −3.89% when squeezed and by +3.59% when stretched, so d ln m/d ln V is 1.87.", "The remaining notes are on the crystal's structure and ground state.", "In its magnetic order, a distortion strains the crystal by up to 0.9%, which is averaged out in the structure that is given."]}, "run_times": {"this_property": ["r²SCAN relaxation in a fixed cell, 6 runs (12 atoms, 600 k-points, spin-polarised): from 16 s to 60 s (both of those: 3 steps) on 16 vCPUs, summing to 3.3 min."]}}